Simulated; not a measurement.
{"material": "amorphous Hf₀.₈B₀.₂O₁.₉ on GaN", "family": "amorphous insulators on GaN and silicon carbide", "design": {"channel": "GaN", "host": "Hf", "guest": "B", "share": 0.2, "nitrogen": 0}, "what": "one periodic stack of amorphous Hf₀.₈B₀.₂O₁.₉ and GaN(0001), with two interfaces", "formula": "Ga120Hf32B8H18N120O85", "method": "Quenched from the melt with the learned potential PET-MAD, and partly relaxed in r²SCAN with the channel's inner planes held. The barriers use this stack's line-up, HSE06 edges for the channel, and dielectric-dependent PBE0 edges for the vibrating glass. The channel is two mirrored halves, whose backs are capped with hydrogen and face each other across a gap.", "check_against_measurements": {"summary": "Barriers for holes were compared with 18 photoemission values from three groups, mostly of simple oxides on GaN. A change of insulator within one group's values was 0.63 eV off, against 1.03 eV for predicting no change, but among the metal oxides alone it was hardly better than predicting no change. Barriers for electrons failed the same check (1.6 eV off, no better than no change), and oxynitrides, the interface's own dipole and the other properties are unchecked.", "properties": {"barrier for holes": {"bar": "missed, with an error in a change of 0.63 eV, where 0.5 was allowed and predicting no change gives 1.03", "least_change_taken_as_resolved": "0.65 eV"}}, "failed": {"barrier for electrons": "an error in a change of 1.63 eV, against a bar of 0.50 and 1.60 for predicting no change"}}, "known_limit": "Against 12 measured cases on GaN and SiC, ten of this method's conduction edges were within about 0.8 eV, as often high as low. MgO's was about 3 eV too low, and that of an oxide of Al and Ti 1.5 eV too high. So a change in the barrier for electrons between insulators was no better than predicting none.", "caveats": ["By our own rule, a cell is partly crystallised if its cations' strongest Bragg peak is over half a perfect crystal's. Glassy ones have 0.15 to 0.4 of it, and some lie between.", "The hybrid's gaps of these glasses can miss those of real films by about 2 eV either way. Silica's is 9.9 eV against a measured 8.9 (Afanas'ev and Stesmans, 2000), and MgO's barriers on GaN are 2.3 eV for holes and 0.1 for electrons, against a measured 1.2 and 2.8 (Supardan and colleagues, 2019)."], "against_photoemission": "This very pair wasn't compared. In the check's HfO₂ on GaN, the barrier for holes is 0.31 eV above the median of 2 series of measurements (whose values span 1.3 eV). This design may miss by another amount.", "quench_ps": 13.8, "partly_crystallised": false, "strongest_bragg_peak_of_the_cations": 0.195, "barriers_ev": {"electrons": 2.652, "holes": 0.512}, "r2scan_gap_at_one_k_point_ev": 1.662, "largest_force_left_ev_angstrom": 0.036, "structure_from_learned_potential": {"lattice_angstrom": [[9.567, 5.524, 0.0], [-9.567, 5.524, 0.0], [0.0, 0.0, 45.974]], "sites_fractional": [["Ga", 0.9929, 0.5033, 0.6101], ["Ga", 0.1617, 0.8324, 0.6083], ["Ga", 0.9881, 0.999, 0.6083], ["Ga", 0.1658, 0.3309, 0.6098], ["Ga", 0.3235, 0.6675, 0.6103], ["Ga", 0.3246, 0.16, 0.6104], ["Ga", 0.4941, 0.498, 0.6078], ["Ga", 0.6578, 0.8288, 0.6097], ["Ga", 0.4963, 0.9985, 0.611], ["Ga", 0.6624, 0.3308, 0.6128], ["Ga", 0.8286, 0.6666, 0.6122], ["Ga", 0.8276, 0.168, 0.6108], ["N", 0.159, 0.6645, 0.5951], ["N", 0.3289, 0.9977, 0.5958], ["N", 0.1612, 0.1636, 0.5958], ["N", 0.327, 0.5018, 0.5962], ["N", 0.4922, 0.8298, 0.5966], ["N", 0.4937, 0.3288, 0.5975], ["N", 0.6625, 0.6646, 0.5964], ["N", 0.8212, 0.9987, 0.5955], ["N", 0.6627, 0.1666, 0.5963], ["N", 0.8239, 0.4987, 0.5966], ["N", 0.9944, 0.8339, 0.5966], ["N", 0.9984, 0.3343, 0.5981], ["Ga", 0.1658, 0.666, 0.5533], ["Ga", 0.3333, 0.9999, 0.5537], ["Ga", 0.1666, 0.1663, 0.5535], ["Ga", 0.3322, 0.5007, 0.5536], ["Ga", 0.499, 0.8332, 0.554], ["Ga", 0.5, 0.3321, 0.5543], ["Ga", 0.6672, 0.6669, 0.5538], ["Ga", 0.8313, 0.0002, 0.5535], ["Ga", 0.6662, 0.1669, 0.5542], ["Ga", 0.8314, 0.4997, 0.5543], ["Ga", 0.999, 0.8329, 0.5539], ["Ga", 0.9997, 0.3334, 0.5544], ["N", 0.0, 0.5, 0.5399], ["N", 0.1667, 0.8333, 0.5399], ["N", 0.0, 0.0, 0.5399], ["N", 0.1667, 0.3333, 0.5399], ["N", 0.3333, 0.6667, 0.5399], ["N", 0.3333, 0.1667, 0.5399], ["N", 0.5, 0.5, 0.5399], ["N", 0.6667, 0.8333, 0.5399], ["N", 0.5, 0.0, 0.5399], ["N", 0.6667, 0.3333, 0.5399], ["N", 0.8333, 0.6667, 0.5399], ["N", 0.8333, 0.1667, 0.5399], ["Ga", 0.0, 0.5, 0.4973], ["Ga", 0.1667, 0.8333, 0.4973], ["Ga", 0.0, 0.0, 0.4973], ["Ga", 0.1667, 0.3333, 0.4973], ["Ga", 0.3333, 0.6667, 0.4973], ["Ga", 0.3333, 0.1667, 0.4973], ["Ga", 0.5, 0.5, 0.4973], ["Ga", 0.6667, 0.8333, 0.4973], ["Ga", 0.5, 0.0, 0.4973], ["Ga", 0.6667, 0.3333, 0.4973], ["Ga", 0.8333, 0.6667, 0.4973], ["Ga", 0.8333, 0.1667, 0.4973], ["N", 0.1667, 0.6667, 0.4834], ["N", 0.3333, 1.0, 0.4834], ["N", 0.1667, 0.1667, 0.4834], ["N", 0.3333, 0.5, 0.4834], ["N", 0.5, 0.8333, 0.4834], ["N", 0.5, 0.3333, 0.4834], ["N", 0.6667, 0.6667, 0.4834], ["N", 0.8333, 1.0, 0.4834], ["N", 0.6667, 0.1667, 0.4834], ["N", 0.8333, 0.5, 0.4834], ["N", 0.0, 0.8333, 0.4834], ["N", 1.0, 0.3333, 0.4834], ["Ga", 0.1667, 0.6667, 0.4408], ["Ga", 0.3333, 1.0, 0.4408], ["Ga", 0.1667, 0.1667, 0.4408], ["Ga", 0.3333, 0.5, 0.4408], ["Ga", 0.5, 0.8333, 0.4408], ["Ga", 0.5, 0.3333, 0.4408], ["Ga", 0.6667, 0.6667, 0.4408], ["Ga", 0.8333, 1.0, 0.4408], ["Ga", 0.6667, 0.1667, 0.4408], ["Ga", 0.8333, 0.5, 0.4408], ["Ga", 0.0, 0.8333, 0.4408], ["Ga", 1.0, 0.3333, 0.4408], ["N", 0.0, 0.5, 0.4269], ["N", 0.1667, 0.8333, 0.4269], ["N", 0.0, 0.0, 0.4269], ["N", 0.1667, 0.3333, 0.4269], ["N", 0.3333, 0.6667, 0.4269], ["N", 0.3333, 0.1667, 0.4269], ["N", 0.5, 0.5, 0.4269], ["N", 0.6667, 0.8333, 0.4269], ["N", 0.5, 0.0, 0.4269], ["N", 0.6667, 0.3333, 0.4269], ["N", 0.8333, 0.6667, 0.4269], ["N", 0.8333, 0.1667, 0.4269], ["Ga", 0.0, 0.5, 0.3843], ["Ga", 0.1667, 0.8333, 0.3843], ["Ga", 0.0, 0.0, 0.3843], ["Ga", 0.1667, 0.3333, 0.3843], ["Ga", 0.3333, 0.6667, 0.3843], ["Ga", 0.3333, 0.1667, 0.3843], ["Ga", 0.5, 0.5, 0.3843], ["Ga", 0.6667, 0.8333, 0.3843], ["Ga", 0.5, 0.0, 0.3843], ["Ga", 0.6667, 0.3333, 0.3843], ["Ga", 0.8333, 0.6667, 0.3843], ["Ga", 0.8333, 0.1667, 0.3843], ["N", 0.1667, 0.6667, 0.3704], ["N", 0.3333, 1.0, 0.3704], ["N", 0.1667, 0.1667, 0.3704], ["N", 0.3333, 0.5, 0.3704], ["N", 0.5, 0.8333, 0.3704], ["N", 0.5, 0.3333, 0.3704], ["N", 0.6667, 0.6667, 0.3704], ["N", 0.8333, 1.0, 0.3704], ["N", 0.6667, 0.1667, 0.3704], ["N", 0.8333, 0.5, 0.3704], ["N", 0.0, 0.8333, 0.3704], ["N", 1.0, 0.3333, 0.3704], ["H", 0.3333, 1.0, 0.3482], ["H", 0.1667, 0.1667, 0.3482], ["H", 0.3333, 0.5, 0.3482], ["H", 0.5, 0.8333, 0.3482], ["H", 0.6667, 0.6667, 0.3482], ["H", 0.6667, 0.1667, 0.3482], ["H", 0.8333, 0.5, 0.3482], ["H", 0.0, 0.8333, 0.3482], ["H", 1.0, 0.3333, 0.3482], ["Ga", 0.0011, 0.5039, 0.0018], ["Ga", 0.1709, 0.8311, 0.0005], ["Ga", 0.0085, 0.0006, 0.0012], ["Ga", 0.1752, 0.3373, 0.0033], ["Ga", 0.334, 0.6631, 0.0024], ["Ga", 0.3437, 0.17, 0.0032], ["Ga", 0.5007, 0.5028, 0.999], ["Ga", 0.6678, 0.8333, 0.9965], ["Ga", 0.5027, 0.0023, 0.9987], ["Ga", 0.6731, 0.3421, 0.0015], ["Ga", 0.8382, 0.6683, 0.9978], ["Ga", 0.8355, 0.1678, 0.0068], ["N", 0.1697, 0.6663, 0.0155], ["N", 0.3364, 0.9984, 0.0144], ["N", 0.1722, 0.1682, 0.0152], ["N", 0.3396, 0.5023, 0.0166], ["N", 0.5031, 0.8351, 0.0124], ["N", 0.5067, 0.3416, 0.015], ["N", 0.6703, 0.6693, 0.0118], ["N", 0.8368, 0.9997, 0.0126], ["N", 0.67, 0.1704, 0.0145], ["N", 0.8368, 0.5056, 0.0154], ["N", 0.0035, 0.8324, 0.0143], ["N", 0.0039, 0.3347, 0.014], ["Ga", 0.1673, 0.6672, 0.0572], ["Ga", 0.3333, 0.9989, 0.0567], ["Ga", 0.1673, 0.1664, 0.0572], ["Ga", 0.3353, 0.5008, 0.0578], ["Ga", 0.5011, 0.8339, 0.0557], ["Ga", 0.5011, 0.3357, 0.057], ["Ga", 0.6673, 0.6667, 0.0551], ["Ga", 0.8333, 0.9976, 0.0567], ["Ga", 0.6653, 0.1671, 0.0573], ["Ga", 0.8336, 0.5016, 0.057], ["Ga", 0.0001, 0.8319, 0.0564], ["Ga", 0.0017, 0.3351, 0.0575], ["N", 0.0, 0.5, 0.0704], ["N", 0.1667, 0.8333, 0.0704], ["N", 0.0, 0.0, 0.0704], ["N", 0.1667, 0.3333, 0.0704], ["N", 0.3333, 0.6667, 0.0704], ["N", 0.3333, 0.1667, 0.0704], ["N", 0.5, 0.5, 0.0704], ["N", 0.6667, 0.8333, 0.0704], ["N", 0.5, 0.0, 0.0704], ["N", 0.6667, 0.3333, 0.0704], ["N", 0.8333, 0.6667, 0.0704], ["N", 0.8333, 0.1667, 0.0704], ["Ga", 0.0, 0.5, 0.113], ["Ga", 0.1667, 0.8333, 0.113], ["Ga", 0.0, 0.0, 0.113], ["Ga", 0.1667, 0.3333, 0.113], ["Ga", 0.3333, 0.6667, 0.113], ["Ga", 0.3333, 0.1667, 0.113], ["Ga", 0.5, 0.5, 0.113], ["Ga", 0.6667, 0.8333, 0.113], ["Ga", 0.5, 0.0, 0.113], ["Ga", 0.6667, 0.3333, 0.113], ["Ga", 0.8333, 0.6667, 0.113], ["Ga", 0.8333, 0.1667, 0.113], ["N", 0.1667, 0.6667, 0.1269], ["N", 0.3333, 1.0, 0.1269], ["N", 0.1667, 0.1667, 0.1269], ["N", 0.3333, 0.5, 0.1269], ["N", 0.5, 0.8333, 0.1269], ["N", 0.5, 0.3333, 0.1269], ["N", 0.6667, 0.6667, 0.1269], ["N", 0.8333, 1.0, 0.1269], ["N", 0.6667, 0.1667, 0.1269], ["N", 0.8333, 0.5, 0.1269], ["N", 0.0, 0.8333, 0.1269], ["N", 1.0, 0.3333, 0.1269], ["Ga", 0.1667, 0.6667, 0.1695], ["Ga", 0.3333, 1.0, 0.1695], ["Ga", 0.1667, 0.1667, 0.1695], ["Ga", 0.3333, 0.5, 0.1695], ["Ga", 0.5, 0.8333, 0.1695], ["Ga", 0.5, 0.3333, 0.1695], ["Ga", 0.6667, 0.6667, 0.1695], ["Ga", 0.8333, 1.0, 0.1695], ["Ga", 0.6667, 0.1667, 0.1695], ["Ga", 0.8333, 0.5, 0.1695], ["Ga", 0.0, 0.8333, 0.1695], ["Ga", 1.0, 0.3333, 0.1695], ["N", 0.0, 0.5, 0.1834], ["N", 0.1667, 0.8333, 0.1834], ["N", 0.0, 0.0, 0.1834], ["N", 0.1667, 0.3333, 0.1834], ["N", 0.3333, 0.6667, 0.1834], ["N", 0.3333, 0.1667, 0.1834], ["N", 0.5, 0.5, 0.1834], ["N", 0.6667, 0.8333, 0.1834], ["N", 0.5, 0.0, 0.1834], ["N", 0.6667, 0.3333, 0.1834], ["N", 0.8333, 0.6667, 0.1834], ["N", 0.8333, 0.1667, 0.1834], ["Ga", 0.0, 0.5, 0.226], ["Ga", 0.1667, 0.8333, 0.226], ["Ga", 0.0, 0.0, 0.226], ["Ga", 0.1667, 0.3333, 0.226], ["Ga", 0.3333, 0.6667, 0.226], ["Ga", 0.3333, 0.1667, 0.226], ["Ga", 0.5, 0.5, 0.226], ["Ga", 0.6667, 0.8333, 0.226], ["Ga", 0.5, 0.0, 0.226], ["Ga", 0.6667, 0.3333, 0.226], ["Ga", 0.8333, 0.6667, 0.226], ["Ga", 0.8333, 0.1667, 0.226], ["N", 0.1667, 0.6667, 0.2399], ["N", 0.3333, 1.0, 0.2399], ["N", 0.1667, 0.1667, 0.2399], ["N", 0.3333, 0.5, 0.2399], ["N", 0.5, 0.8333, 0.2399], ["N", 0.5, 0.3333, 0.2399], ["N", 0.6667, 0.6667, 0.2399], ["N", 0.8333, 1.0, 0.2399], ["N", 0.6667, 0.1667, 0.2399], ["N", 0.8333, 0.5, 0.2399], ["N", 0.0, 0.8333, 0.2399], ["N", 1.0, 0.3333, 0.2399], ["H", 0.3333, 1.0, 0.2621], ["H", 0.1667, 0.1667, 0.2621], ["H", 0.3333, 0.5, 0.2621], ["H", 0.5, 0.8333, 0.2621], ["H", 0.6667, 0.6667, 0.2621], ["H", 0.6667, 0.1667, 0.2621], ["H", 0.8333, 0.5, 0.2621], ["H", 0.0, 0.8333, 0.2621], ["H", 1.0, 0.3333, 0.2621], ["Hf", 0.1308, 0.113, 0.676], ["O", 0.746, 0.2566, 0.9206], ["Hf", 0.0169, 0.2103, 0.8319], ["O", 0.0504, 0.8229, 0.822], ["Hf", 0.8632, 0.3615, 0.6762], ["O", 0.3783, 0.2937, 0.91], ["O", 0.0477, 0.917, 0.6902], ["B", 0.7507, 0.397, 0.8038], ["O", 0.2185, 0.351, 0.9643], ["O", 0.4792, 0.2952, 0.7007], ["O", 0.6316, 0.5716, 0.7055], ["O", 0.7331, 0.8388, 0.7048], ["Hf", 0.3509, 0.8212, 0.8698], ["Hf", 0.8464, 0.4687, 0.9307], ["Hf", 0.6511, 0.423, 0.7215], ["Hf", 0.6604, 0.4447, 0.8601], ["Hf", 0.3149, 0.132, 0.8766], ["O", 0.106, 0.3857, 0.8075], ["Hf", 0.0444, 0.4976, 0.7801], ["O", 0.6665, 0.4599, 0.9094], ["O", 0.225, 0.2146, 0.7108], ["O", 0.1981, 0.3927, 0.8568], ["O", 0.7653, 0.9835, 0.9147], ["O", 0.6594, 0.3092, 0.6528], ["O", 0.8623, 0.6813, 0.9581], ["O", 0.3065, 0.1338, 0.6513], ["O", 0.9229, 0.7356, 0.7251], ["O", 0.2088, 0.0219, 0.9177], ["O", 0.1549, 0.6715, 0.8601], ["O", 0.4538, 0.7252, 0.7073], ["O", 0.1724, 0.8014, 0.9605], ["O", 0.2609, 0.6414, 0.796], ["Hf", 0.9719, 0.7078, 0.681], ["O", 0.4268, 0.8059, 0.7628], ["Hf", 0.3336, 0.1554, 0.7341], ["O", 0.6095, 0.7096, 0.759], ["O", 0.5464, 0.5485, 0.8705], ["O", 0.4503, 0.2596, 0.8459], ["Hf", 0.563, 0.6655, 0.6824], ["O", 0.0617, 0.1885, 0.9199], ["B", 0.3361, 0.4293, 0.6613], ["O", 0.0419, 0.4054, 0.6965], ["O", 0.9594, 0.8533, 0.8965], ["Hf", 0.6219, 0.7737, 0.8598], ["O", 0.8377, 0.6904, 0.6517], ["O", 0.1281, 0.1266, 0.8671], ["O", 0.3306, 0.7759, 0.9105], ["O", 0.8457, 0.5082, 0.6998], ["O", 0.2137, 0.3247, 0.6499], ["O", 0.6633, 0.2642, 0.794], ["Hf", 0.9385, 0.0201, 0.8893], ["Hf", 0.5392, 0.192, 0.9369], ["O", 0.8267, 0.1813, 0.6522], ["Hf", 0.1006, 0.9644, 0.7912], ["O", 0.3162, 0.101, 0.7855], ["O", 0.17, 0.704, 0.6906], ["O", 0.4878, 0.0023, 0.6499], ["B", 0.9114, 0.6467, 0.7476], ["Hf", 0.1136, 0.3557, 0.8957], ["O", 0.3034, 0.4884, 0.9204], ["O", 0.8315, 0.1457, 0.8153], ["O", 0.6172, 0.738, 0.9096], ["O", 0.8412, 0.6064, 0.8616], ["Hf", 0.7961, 0.0029, 0.673], ["B", 0.3156, 0.6846, 0.7681], ["O", 0.6074, 0.0716, 0.7473], ["O", 0.9231, 0.2073, 0.8747], ["O", 0.6545, 0.0196, 0.7015], ["Hf", 0.3073, 0.5173, 0.8232], ["O", 0.9703, 0.5184, 0.6494], ["Hf", 0.4739, 0.1441, 0.6733], ["O", 0.0729, 0.1062, 0.8076], ["Hf", 0.7796, 0.1569, 0.7753], ["B", 0.6821, 0.8565, 0.9281], ["O", 0.7169, 0.2999, 0.8609], ["Hf", 0.1739, 0.6448, 0.9341], ["Hf", 0.596, 0.862, 0.7374], ["O", 0.7998, 0.0024, 0.7545], ["O", 0.3815, 0.1937, 0.964], ["Hf", 0.0366, 0.7568, 0.8613], ["O", 0.0152, 0.668, 0.9148], ["O", 0.6443, 0.7124, 0.8216], ["O", 0.2897, 0.6741, 0.6511], ["O", 0.9874, 0.5049, 0.9628], ["O", 0.0529, 0.0042, 0.9625], ["O", 0.409, 0.6868, 0.8504], ["O", 0.3768, 0.0367, 0.7096], ["Hf", 0.7016, 0.1445, 0.8823], ["O", 0.8183, 0.9324, 0.8564], ["O", 0.228, 0.5798, 0.748], ["Hf", 0.218, 0.1776, 0.9404], ["O", 0.2564, 0.9384, 0.8644], ["O", 0.4638, 0.5179, 0.9588], ["O", 0.7756, 0.5532, 0.7579], ["O", 0.4665, 0.5027, 0.648], ["O", 0.1556, 0.8019, 0.6485], ["O", 0.9655, 0.0333, 0.6466], ["Hf", 0.7152, 0.6728, 0.7861], ["Hf", 0.5171, 0.5162, 0.9129], ["O", 0.3982, 0.4234, 0.8051], ["O", 0.6689, 0.8413, 0.9573], ["O", 0.0326, 0.4588, 0.9127], ["O", 0.6836, 0.3671, 0.962], ["O", 0.5257, 0.0432, 0.9604], ["O", 0.0234, 0.6494, 0.7596], ["O", 0.9252, 0.3261, 0.7586], ["O", 0.8959, 0.8367, 0.7751], ["O", 0.5736, 0.9406, 0.8673], ["O", 0.674, 0.4656, 0.813], ["B", 0.2143, 0.732, 0.6616], ["O", 0.2919, 0.6001, 0.964], ["Hf", 0.2264, 0.5633, 0.7043], ["Hf", 0.927, 0.9267, 0.7303], ["Hf", 0.4652, 0.2862, 0.7996], ["O", 0.6873, 0.2453, 0.7086], ["O", 0.6559, 0.8243, 0.6504], ["O", 0.5032, 0.3256, 0.7558], ["Hf", 0.0303, 0.8362, 0.9359], ["B", 0.6464, 0.1147, 0.7191], ["O", 0.4955, 0.116, 0.8963], ["B", 0.3183, 0.4899, 0.9523], ["O", 0.8896, 0.4621, 0.8071], ["O", 0.9542, 0.0856, 0.7013], ["O", 0.3439, 0.4838, 0.6881], ["O", 0.121, 0.0109, 0.7475]]}, "structure_after_r2scan": {"lattice_angstrom": [[9.567, 5.524, 0.0], [-9.567, 5.524, 0.0], [0.0, 0.0, 45.974]], "sites_fractional": [["Ga", 0.9943, 0.5029, 0.6096], ["Ga", 0.1633, 0.8329, 0.608], ["Ga", 0.9903, 0.0002, 0.6084], ["Ga", 0.1678, 0.3317, 0.6096], ["Ga", 0.3249, 0.6682, 0.6101], ["Ga", 0.3264, 0.1606, 0.6103], ["Ga", 0.4959, 0.4989, 0.6076], ["Ga", 0.6598, 0.8299, 0.6095], ["Ga", 0.4977, 0.9993, 0.6104], ["Ga", 0.6641, 0.3311, 0.6126], ["Ga", 0.8308, 0.6672, 0.6121], ["Ga", 0.8293, 0.1687, 0.6109], ["N", 0.1605, 0.665, 0.5948], ["N", 0.3301, 0.9985, 0.5955], ["N", 0.1632, 0.1646, 0.5957], ["N", 0.3287, 0.5027, 0.596], ["N", 0.4938, 0.8302, 0.5963], ["N", 0.4951, 0.3296, 0.5973], ["N", 0.6644, 0.6655, 0.5963], ["N", 0.8232, 0.9996, 0.5955], ["N", 0.6647, 0.1673, 0.5961], ["N", 0.8254, 0.4992, 0.5964], ["N", 0.9961, 0.8349, 0.5964], ["N", 0.0002, 0.3344, 0.5977], ["Ga", 0.166, 0.6661, 0.5532], ["Ga", 0.3334, 0.0001, 0.5536], ["Ga", 0.1668, 0.1664, 0.5536], ["Ga", 0.3323, 0.5008, 0.5536], ["Ga", 0.4992, 0.8332, 0.554], ["Ga", 0.5001, 0.3321, 0.5544], ["Ga", 0.6675, 0.6671, 0.5539], ["Ga", 0.8315, 0.0004, 0.5536], ["Ga", 0.6666, 0.167, 0.5542], ["Ga", 0.8314, 0.4997, 0.5543], ["Ga", 0.9991, 0.8331, 0.5539], ["Ga", 0.9999, 0.3334, 0.5545], ["N", 0.0, 0.5, 0.5399], ["N", 0.1667, 0.8333, 0.5399], ["N", 0.0, 0.0, 0.5399], ["N", 0.1667, 0.3333, 0.5399], ["N", 0.3333, 0.6667, 0.5399], ["N", 0.3333, 0.1667, 0.5399], ["N", 0.5, 0.5, 0.5399], ["N", 0.6667, 0.8333, 0.5399], ["N", 0.5, 0.0, 0.5399], ["N", 0.6667, 0.3333, 0.5399], ["N", 0.8333, 0.6667, 0.5399], ["N", 0.8333, 0.1667, 0.5399], ["Ga", 0.0, 0.5, 0.4973], ["Ga", 0.1667, 0.8333, 0.4973], ["Ga", 0.0, 0.0, 0.4973], ["Ga", 0.1667, 0.3333, 0.4973], ["Ga", 0.3333, 0.6667, 0.4973], ["Ga", 0.3333, 0.1667, 0.4973], ["Ga", 0.5, 0.5, 0.4973], ["Ga", 0.6667, 0.8333, 0.4973], ["Ga", 0.5, 0.0, 0.4973], ["Ga", 0.6667, 0.3333, 0.4973], ["Ga", 0.8333, 0.6667, 0.4973], ["Ga", 0.8333, 0.1667, 0.4973], ["N", 0.1667, 0.6667, 0.4834], ["N", 0.3333, 1.0, 0.4834], ["N", 0.1667, 0.1667, 0.4834], ["N", 0.3333, 0.5, 0.4834], ["N", 0.5, 0.8333, 0.4834], ["N", 0.5, 0.3333, 0.4834], ["N", 0.6667, 0.6667, 0.4834], ["N", 0.8333, 1.0, 0.4834], ["N", 0.6667, 0.1667, 0.4834], ["N", 0.8333, 0.5, 0.4834], ["N", 0.0, 0.8333, 0.4834], ["N", 1.0, 0.3333, 0.4834], ["Ga", 0.1667, 0.6667, 0.4408], ["Ga", 0.3333, 1.0, 0.4408], ["Ga", 0.1667, 0.1667, 0.4408], ["Ga", 0.3333, 0.5, 0.4408], ["Ga", 0.5, 0.8333, 0.4408], ["Ga", 0.5, 0.3333, 0.4408], ["Ga", 0.6667, 0.6667, 0.4408], ["Ga", 0.8333, 1.0, 0.4408], ["Ga", 0.6667, 0.1667, 0.4408], ["Ga", 0.8333, 0.5, 0.4408], ["Ga", 0.0, 0.8333, 0.4408], ["Ga", 1.0, 0.3333, 0.4408], ["N", 0.0, 0.5, 0.4269], ["N", 0.1667, 0.8333, 0.4269], ["N", 0.0, 0.0, 0.4269], ["N", 0.1667, 0.3333, 0.4269], ["N", 0.3333, 0.6667, 0.4269], ["N", 0.3333, 0.1667, 0.4269], ["N", 0.5, 0.5, 0.4269], ["N", 0.6667, 0.8333, 0.4269], ["N", 0.5, 0.0, 0.4269], ["N", 0.6667, 0.3333, 0.4269], ["N", 0.8333, 0.6667, 0.4269], ["N", 0.8333, 0.1667, 0.4269], ["Ga", 0.0, 0.5, 0.3843], ["Ga", 0.1667, 0.8333, 0.3843], ["Ga", 0.0, 0.0, 0.3843], ["Ga", 0.1667, 0.3333, 0.3843], ["Ga", 0.3333, 0.6667, 0.3843], ["Ga", 0.3333, 0.1667, 0.3843], ["Ga", 0.5, 0.5, 0.3843], ["Ga", 0.6667, 0.8333, 0.3843], ["Ga", 0.5, 0.0, 0.3843], ["Ga", 0.6667, 0.3333, 0.3843], ["Ga", 0.8333, 0.6667, 0.3843], ["Ga", 0.8333, 0.1667, 0.3843], ["N", 0.1667, 0.6667, 0.3704], ["N", 0.3333, 1.0, 0.3704], ["N", 0.1667, 0.1667, 0.3704], ["N", 0.3333, 0.5, 0.3704], ["N", 0.5, 0.8333, 0.3704], ["N", 0.5, 0.3333, 0.3704], ["N", 0.6667, 0.6667, 0.3704], ["N", 0.8333, 1.0, 0.3704], ["N", 0.6667, 0.1667, 0.3704], ["N", 0.8333, 0.5, 0.3704], ["N", 0.0, 0.8333, 0.3704], ["N", 1.0, 0.3333, 0.3704], ["H", 0.3333, 1.0, 0.3482], ["H", 0.1667, 0.1667, 0.3482], ["H", 0.3333, 0.5, 0.3482], ["H", 0.5, 0.8333, 0.3482], ["H", 0.6667, 0.6667, 0.3482], ["H", 0.6667, 0.1667, 0.3482], ["H", 0.8333, 0.5, 0.3482], ["H", 0.0, 0.8333, 0.3482], ["H", 1.0, 0.3333, 0.3482], ["Ga", 0.0013, 0.5028, 0.0014], ["Ga", 0.1718, 0.8299, 0.9999], ["Ga", 0.0097, 0.9996, 0.0006], ["Ga", 0.1758, 0.336, 0.0028], ["Ga", 0.3347, 0.6613, 0.0016], ["Ga", 0.3448, 0.1691, 0.0029], ["Ga", 0.5017, 0.502, 0.9987], ["Ga", 0.6678, 0.8319, 0.9966], ["Ga", 0.5038, 0.0017, 0.9979], ["Ga", 0.6737, 0.3413, 0.0006], ["Ga", 0.8386, 0.6683, 0.9975], ["Ga", 0.8361, 0.167, 0.0062], ["N", 0.1708, 0.6652, 0.015], ["N", 0.3374, 0.9973, 0.0141], ["N", 0.1733, 0.1672, 0.015], ["N", 0.3403, 0.5011, 0.0163], ["N", 0.5031, 0.8342, 0.0122], ["N", 0.5078, 0.3408, 0.0148], ["N", 0.6708, 0.6684, 0.0121], ["N", 0.8377, 0.9988, 0.0123], ["N", 0.6705, 0.1698, 0.0141], ["N", 0.8372, 0.5048, 0.015], ["N", 0.0049, 0.8317, 0.014], ["N", 0.0049, 0.334, 0.0139], ["Ga", 0.1675, 0.6671, 0.0568], ["Ga", 0.3334, 0.9986, 0.0563], ["Ga", 0.1675, 0.1663, 0.057], ["Ga", 0.3354, 0.5008, 0.0575], ["Ga", 0.5007, 0.8338, 0.0554], ["Ga", 0.5014, 0.3358, 0.0567], ["Ga", 0.6673, 0.6664, 0.0551], ["Ga", 0.8334, 0.9975, 0.0564], ["Ga", 0.6651, 0.1671, 0.0569], ["Ga", 0.8334, 0.5015, 0.0566], ["Ga", 0.0003, 0.8318, 0.0561], ["Ga", 0.0018, 0.335, 0.0572], ["N", 0.0, 0.5, 0.0704], ["N", 0.1667, 0.8333, 0.0704], ["N", 0.0, 0.0, 0.0704], ["N", 0.1667, 0.3333, 0.0704], ["N", 0.3333, 0.6667, 0.0704], ["N", 0.3333, 0.1667, 0.0704], ["N", 0.5, 0.5, 0.0704], ["N", 0.6667, 0.8333, 0.0704], ["N", 0.5, 0.0, 0.0704], ["N", 0.6667, 0.3333, 0.0704], ["N", 0.8333, 0.6667, 0.0704], ["N", 0.8333, 0.1667, 0.0704], ["Ga", 0.0, 0.5, 0.113], ["Ga", 0.1667, 0.8333, 0.113], ["Ga", 0.0, 0.0, 0.113], ["Ga", 0.1667, 0.3333, 0.113], ["Ga", 0.3333, 0.6667, 0.113], ["Ga", 0.3333, 0.1667, 0.113], ["Ga", 0.5, 0.5, 0.113], ["Ga", 0.6667, 0.8333, 0.113], ["Ga", 0.5, 0.0, 0.113], ["Ga", 0.6667, 0.3333, 0.113], ["Ga", 0.8333, 0.6667, 0.113], ["Ga", 0.8333, 0.1667, 0.113], ["N", 0.1667, 0.6667, 0.1269], ["N", 0.3333, 1.0, 0.1269], ["N", 0.1667, 0.1667, 0.1269], ["N", 0.3333, 0.5, 0.1269], ["N", 0.5, 0.8333, 0.1269], ["N", 0.5, 0.3333, 0.1269], ["N", 0.6667, 0.6667, 0.1269], ["N", 0.8333, 1.0, 0.1269], ["N", 0.6667, 0.1667, 0.1269], ["N", 0.8333, 0.5, 0.1269], ["N", 0.0, 0.8333, 0.1269], ["N", 1.0, 0.3333, 0.1269], ["Ga", 0.1667, 0.6667, 0.1695], ["Ga", 0.3333, 1.0, 0.1695], ["Ga", 0.1667, 0.1667, 0.1695], ["Ga", 0.3333, 0.5, 0.1695], ["Ga", 0.5, 0.8333, 0.1695], ["Ga", 0.5, 0.3333, 0.1695], ["Ga", 0.6667, 0.6667, 0.1695], ["Ga", 0.8333, 1.0, 0.1695], ["Ga", 0.6667, 0.1667, 0.1695], ["Ga", 0.8333, 0.5, 0.1695], ["Ga", 0.0, 0.8333, 0.1695], ["Ga", 1.0, 0.3333, 0.1695], ["N", 0.0, 0.5, 0.1834], ["N", 0.1667, 0.8333, 0.1834], ["N", 0.0, 0.0, 0.1834], ["N", 0.1667, 0.3333, 0.1834], ["N", 0.3333, 0.6667, 0.1834], ["N", 0.3333, 0.1667, 0.1834], ["N", 0.5, 0.5, 0.1834], ["N", 0.6667, 0.8333, 0.1834], ["N", 0.5, 0.0, 0.1834], ["N", 0.6667, 0.3333, 0.1834], ["N", 0.8333, 0.6667, 0.1834], ["N", 0.8333, 0.1667, 0.1834], ["Ga", 0.0, 0.5, 0.226], ["Ga", 0.1667, 0.8333, 0.226], ["Ga", 0.0, 0.0, 0.226], ["Ga", 0.1667, 0.3333, 0.226], ["Ga", 0.3333, 0.6667, 0.226], ["Ga", 0.3333, 0.1667, 0.226], ["Ga", 0.5, 0.5, 0.226], ["Ga", 0.6667, 0.8333, 0.226], ["Ga", 0.5, 0.0, 0.226], ["Ga", 0.6667, 0.3333, 0.226], ["Ga", 0.8333, 0.6667, 0.226], ["Ga", 0.8333, 0.1667, 0.226], ["N", 0.1667, 0.6667, 0.2399], ["N", 0.3333, 1.0, 0.2399], ["N", 0.1667, 0.1667, 0.2399], ["N", 0.3333, 0.5, 0.2399], ["N", 0.5, 0.8333, 0.2399], ["N", 0.5, 0.3333, 0.2399], ["N", 0.6667, 0.6667, 0.2399], ["N", 0.8333, 1.0, 0.2399], ["N", 0.6667, 0.1667, 0.2399], ["N", 0.8333, 0.5, 0.2399], ["N", 0.0, 0.8333, 0.2399], ["N", 1.0, 0.3333, 0.2399], ["H", 0.3333, 1.0, 0.2621], ["H", 0.1667, 0.1667, 0.2621], ["H", 0.3333, 0.5, 0.2621], ["H", 0.5, 0.8333, 0.2621], ["H", 0.6667, 0.6667, 0.2621], ["H", 0.6667, 0.1667, 0.2621], ["H", 0.8333, 0.5, 0.2621], ["H", 0.0, 0.8333, 0.2621], ["H", 1.0, 0.3333, 0.2621], ["Hf", 0.1346, 0.1163, 0.6763], ["O", 0.7476, 0.254, 0.9189], ["Hf", 0.0233, 0.2087, 0.8312], ["O", 0.0566, 0.8201, 0.8208], ["Hf", 0.8688, 0.3641, 0.6765], ["O", 0.3872, 0.2873, 0.9101], ["O", 0.05, 0.919, 0.6893], ["B", 0.753, 0.3963, 0.8032], ["O", 0.2188, 0.3459, 0.9639], ["O", 0.4846, 0.2949, 0.7004], ["O", 0.6351, 0.5711, 0.7043], ["O", 0.737, 0.8403, 0.7043], ["Hf", 0.354, 0.8183, 0.8696], ["Hf", 0.8487, 0.4635, 0.9298], ["Hf", 0.6549, 0.425, 0.7214], ["Hf", 0.6628, 0.4443, 0.8593], ["Hf", 0.318, 0.1293, 0.8758], ["O", 0.112, 0.3844, 0.8068], ["Hf", 0.0488, 0.4971, 0.78], ["O", 0.6724, 0.4583, 0.9082], ["O", 0.2322, 0.2168, 0.7105], ["O", 0.2022, 0.3905, 0.8563], ["O", 0.7804, 0.9723, 0.9172], ["O", 0.6612, 0.309, 0.6523], ["O", 0.8619, 0.6834, 0.9579], ["O", 0.31, 0.1356, 0.651], ["O", 0.9272, 0.7385, 0.7251], ["O", 0.2111, 0.0181, 0.9172], ["O", 0.158, 0.6687, 0.8595], ["O", 0.4583, 0.7303, 0.7067], ["O", 0.173, 0.7986, 0.96], ["O", 0.2665, 0.642, 0.7961], ["Hf", 0.9759, 0.7117, 0.6812], ["O", 0.4285, 0.8082, 0.7624], ["Hf", 0.3379, 0.1551, 0.7342], ["O", 0.6153, 0.7127, 0.7584], ["O", 0.5451, 0.5423, 0.8704], ["O", 0.4528, 0.2567, 0.8452], ["Hf", 0.5677, 0.6688, 0.6821], ["O", 0.0695, 0.1866, 0.9183], ["B", 0.3404, 0.4327, 0.6611], ["O", 0.0495, 0.4101, 0.6957], ["O", 0.9663, 0.8498, 0.8953], ["Hf", 0.6238, 0.7702, 0.8599], ["O", 0.8424, 0.6923, 0.6513], ["O", 0.1322, 0.1233, 0.8659], ["O", 0.3304, 0.7699, 0.9102], ["O", 0.8492, 0.5106, 0.6992], ["O", 0.2188, 0.3278, 0.6494], ["O", 0.6672, 0.2638, 0.793], ["Hf", 0.9424, 0.0154, 0.8888], ["Hf", 0.5393, 0.189, 0.9359], ["O", 0.8297, 0.1831, 0.6519], ["Hf", 0.1062, 0.9634, 0.7903], ["O", 0.3212, 0.1, 0.7843], ["O", 0.1723, 0.7054, 0.6901], ["O", 0.4874, 0.0021, 0.6491], ["B", 0.9158, 0.6484, 0.7474], ["Hf", 0.1148, 0.3529, 0.8949], ["O", 0.3053, 0.4801, 0.9199], ["O", 0.8381, 0.145, 0.8147], ["O", 0.6197, 0.7322, 0.9093], ["O", 0.8443, 0.6056, 0.8595], ["Hf", 0.8008, 0.0051, 0.6731], ["B", 0.3192, 0.6852, 0.7682], ["O", 0.6114, 0.0742, 0.7469], ["O", 0.9257, 0.2035, 0.8742], ["O", 0.658, 0.0222, 0.7009], ["Hf", 0.3115, 0.5162, 0.823], ["O", 0.9728, 0.5157, 0.6487], ["Hf", 0.4769, 0.1441, 0.6732], ["O", 0.0804, 0.1069, 0.8064], ["Hf", 0.7834, 0.1595, 0.7751], ["B", 0.6855, 0.8463, 0.9289], ["O", 0.7204, 0.2994, 0.8587], ["Hf", 0.1745, 0.6405, 0.9339], ["Hf", 0.5974, 0.8641, 0.7373], ["O", 0.8029, 0.0051, 0.7537], ["O", 0.3836, 0.1891, 0.9639], ["Hf", 0.0408, 0.7553, 0.8603], ["O", 0.0149, 0.6632, 0.9146], ["O", 0.6443, 0.7091, 0.8215], ["O", 0.2914, 0.6746, 0.6505], ["O", 0.9877, 0.5022, 0.9624], ["O", 0.0566, 0.0026, 0.9621], ["O", 0.4123, 0.6856, 0.8504], ["O", 0.3781, 0.0357, 0.7091], ["Hf", 0.7035, 0.1456, 0.8805], ["O", 0.8205, 0.9285, 0.8563], ["O", 0.2327, 0.5808, 0.748], ["Hf", 0.2211, 0.1742, 0.94], ["O", 0.2616, 0.9369, 0.8632], ["O", 0.4644, 0.5114, 0.9586], ["O", 0.7799, 0.5563, 0.7576], ["O", 0.4704, 0.5064, 0.6475], ["O", 0.157, 0.8019, 0.6478], ["O", 0.9701, 0.0384, 0.6462], ["Hf", 0.7186, 0.6739, 0.7858], ["Hf", 0.5211, 0.512, 0.9128], ["O", 0.401, 0.4225, 0.8043], ["O", 0.6567, 0.8246, 0.9577], ["O", 0.0348, 0.4561, 0.9122], ["O", 0.6844, 0.3626, 0.961], ["O", 0.5285, 0.041, 0.9595], ["O", 0.0277, 0.6478, 0.7586], ["O", 0.9305, 0.3269, 0.758], ["O", 0.8989, 0.8389, 0.7751], ["O", 0.5782, 0.9392, 0.8668], ["O", 0.6759, 0.4639, 0.8122], ["B", 0.2161, 0.7327, 0.6612], ["O", 0.2931, 0.5951, 0.9633], ["Hf", 0.2324, 0.5685, 0.7044], ["Hf", 0.9279, 0.9285, 0.7307], ["Hf", 0.468, 0.2852, 0.7989], ["O", 0.6937, 0.2483, 0.7084], ["O", 0.6598, 0.8272, 0.6499], ["O", 0.5069, 0.3284, 0.7556], ["Hf", 0.0312, 0.8326, 0.9354], ["B", 0.6521, 0.1176, 0.7188], ["O", 0.5002, 0.1136, 0.8951], ["B", 0.3198, 0.4844, 0.9519], ["O", 0.8922, 0.4623, 0.806], ["O", 0.9585, 0.088, 0.7012], ["O", 0.3475, 0.4879, 0.6877], ["O", 0.1236, 0.0111, 0.7467]]}, "definitions": "The barrier for holes is the channel's valence edge less the insulator's, and that for electrons is the insulator's conduction edge less the channel's. By our own rule, the glass's valence edge passes over one filled level for every 20 anions, which in oxides usually puts it 0.2 to 0.7 eV under the highest, and with nitrogen can put it further. Its conduction edge passes over up to as many empty levels that are spread over fewer than ten atoms.", "run_times": ["r²SCAN and HSE06 on the channel's crystal (4 atoms): 11 s on 16 vCPUs (Intel Xeon).", "melt, quench and vibrations of the glass with PET-MAD, 6 runs (116 atoms): 1,076 to 4,463 s each on 4 vCPUs (AMD EPYC, Intel Xeon).", "r²SCAN relaxation of the glass in the DFT code, 6 runs (116 atoms): 196 to 1,174 s each on 16 vCPUs (AMD EPYC, Intel Xeon).", "levels of the glass in the DFT code, once with HSE06 and twice with dielectric-dependent PBE0, 6 runs (116 atoms): 834 to 1,668 s each on 16 vCPUs (Intel Xeon).", "melt and quench of the insulator on the channel with PET-MAD, 10 runs (293 atoms): 822 to 1,838 s each on 16 vCPUs (AMD EPYC, Intel Xeon).", "r²SCAN relaxation of the stack in the DFT code, 10 runs (383 atoms): 527 to 938 s each on 16 vCPUs (AMD EPYC, Intel Xeon)."]}